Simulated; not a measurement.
{"property": "core-level binding energies and their shifts (XPS)", "molecule": "iPrNH2", "molecule_name": "isopropylamine", "structure_from": "One conformer of a single free molecule, which r²SCAN+rVV10 in our DFT code relaxed from the learned potential OrbMol's. Some such vapours are largely dimers, and some of these compounds may never have been made.", "series": ["Core levels of ammonia and the primary amines, RNH2, as free molecules, changing the group R"], "definition": "A binding energy is the energy that takes one electron out of that atom's core shell, with the other electrons relaxed and the nuclei held, as in the main line of an X-ray photoelectron spectrum (XPS). It counts from the vacuum level. A shift is this line less the other, so that a positive one is a higher binding energy. Its initial-state part is the change in the depth of the shell's Kohn–Sham level without a hole, and its final-state part is the rest, which is negative where the hole is better screened. Satellites, multiplets and vibrations are left out.", "method": "Plane-wave PAW DFT in VASP 6.6.1, in r²SCAN, HSE06, RPBE and PBEsol, all on that one structure, with a cutoff of 450 eV, real-space projectors, Gaussian smearing of 0.05 eV and a cube 15 Å wide, with the Coulomb kernel cut off. The PAW files are C, N_GW and H. Each energy is the difference of two self-consistent total energies, with and without the hole (ΔSCF). The hole is spherical and has no spin, and the rest of the core is frozen. The runs have no spin. The electron leaves the molecule. With a hole the bands' fillings are held, with few or no empty bands, so VASP's warnings of too few bands and of their order are expected. The energy is minimised until a step gains under 3 meV, or for at most 40 steps (twice, if those still gain over 30), in PBEsol from the ground state's orbitals, and then in each other functional from the last one's. That aims at the state which grows out of the ground state, though where the hole pulls an empty level down, electrons can drift into it. Charges are Bader's, from critic2, and count the hole's own. They're only a rough guide to a shift, since a hole makes its atom's basin swell, and the border between two atoms of one element moves easily.", "scale": "The calculation gives only differences, so each functional is made to match one measured line of each element, which no shift depends on: C 1s at 290.84 eV in CH4 gas (as given by Wang and Chong, 2025); N 1s at 405.52 eV in NH3 gas (as given by Jana and Herbert, 2023).", "known_errors": "Our lab check was on free molecules. r²SCAN missed 90 measured shifts between two gases or two atoms of one by 0.14 eV on average, or 7% of their mean size (HSE06 by 0.16 eV, RPBE by 0.21 eV and PBEsol by 0.17 eV), and by 0.8 at most, and had the right sign in 86 of the 86 of 0.2 eV or more. That met our own marks. On the molecules by which we chose the PAW files, r²SCAN's shifts differed on average from those of all-electron PySCF, whose whole core relaxes, by 0.05 eV for C (1%; 10 molecules; 0.03 eV in the final-state part alone) and 0.04 eV for N (1%; 8 molecules; 0.02 eV in the final-state part alone). A line also depends on its structure: bonds 0.02 Å shorter moved one molecule's Hf 4f by 0.22 eV.", "second_code": "PySCF repeated the shifts on the same structures, also with a spherical hole that has no spin, but always in the line's own shell, and with the whole core relaxed. Its r²SCAN has all electrons, scalar relativity (X2C), and Dyall's triple-zeta basis, with its core functions on the hole's atom. That missed 84 of our check's measured shifts by 0.14 eV on average, or 7%, where VASP's r²SCAN missed them by 0.13. Its CCSD(T) correlates the valence of a Hartree–Fock state, in which our own script holds the hole as a fixed potential. It has no relativity, and def2-TZVP, which is uncontracted on the hole's atom. That missed 59 of our check's measured shifts by 0.07 eV on average, or 3%, where VASP's r²SCAN missed them by 0.10.", "lines": [{"line": "C 1s", "atom": "C1", "which_is": "C bonded to 3 H and C", "atoms_like_it_with_itself": 2, "bond_lengths_ang": {"H": [1.09, 1.09, 1.09], "C": [1.52]}, "binding_energy_eV": {"r²SCAN": 290.44, "HSE06": 290.46, "RPBE": 290.42, "PBEsol": 290.48}, "shifts": [{"from": "free CH4's C bonded to 4 H", "eV": {"r²SCAN": -0.4, "HSE06": -0.38, "RPBE": -0.42, "PBEsol": -0.36}, "initial-state_part_in_r²SCAN_eV": 0.14, "final-state_part_in_r²SCAN_eV": -0.54}], "that_shift_in_PySCF": {"eV": {"r²SCAN": -0.4, "CCSD(T)": -0.38}}, "in_r²SCAN": {"bader_charge_without_and_with_the_hole_e": [-0.02, -1.1]}}, {"line": "C 1s", "atom": "C2", "which_is": "C bonded to H, N and 2 C", "atoms_like_it_with_itself": 1, "bond_lengths_ang": {"H": [1.1], "N": [1.47], "C": [1.52, 1.52]}, "binding_energy_eV": {"r²SCAN": 291.48, "HSE06": 291.52, "RPBE": 291.42, "PBEsol": 291.56}, "shifts": [{"from": "free CH4's C bonded to 4 H", "eV": {"r²SCAN": 0.64, "HSE06": 0.68, "RPBE": 0.58, "PBEsol": 0.72}, "initial-state_part_in_r²SCAN_eV": 1.36, "final-state_part_in_r²SCAN_eV": -0.72}], "that_shift_in_PySCF": {"eV": {"r²SCAN": 0.61, "CCSD(T)": 0.55}}, "in_r²SCAN": {"bader_charge_without_and_with_the_hole_e": [0.4, -0.74]}}, {"line": "N 1s", "atom": "N3", "which_is": "N bonded to 2 H and C", "atoms_like_it_with_itself": 1, "bond_lengths_ang": {"H": [1.01, 1.01], "C": [1.47]}, "binding_energy_eV": {"r²SCAN": 404.68, "HSE06": 404.69, "RPBE": 404.65, "PBEsol": 404.73}, "shifts": [{"from": "free NH3's N bonded to 3 H", "eV": {"r²SCAN": -0.84, "HSE06": -0.83, "RPBE": -0.87, "PBEsol": -0.79}, "initial-state_part_in_r²SCAN_eV": -0.03, "final-state_part_in_r²SCAN_eV": -0.81}], "that_shift_in_PySCF": {"eV": {"r²SCAN": -0.83, "CCSD(T)": -0.75}}, "in_r²SCAN": {"bader_charge_without_and_with_the_hole_e": [-1.17, -1.17]}}], "agreement_of_the_functionals": {"shifts_whose_sign_they_agree_on": 3, "shifts_whose_sign_they_disagree_on": 0, "their_mean_span": "0.10 eV, or 15% of the shifts' mean size"}, "structure": {"about": "In Å. The atoms with lines are numbered.", "atoms": ["C1 0.00 0.00 0.00", "C2 0.55 -1.38 -0.34", "N3 -0.37 -2.39 0.19", "C 1.92 -1.59 0.27", "H 2.31 -2.59 0.02", "H 2.63 -0.86 -0.11", "H 1.87 -1.51 1.35", "H 0.64 -1.44 -1.44", "H 0.65 0.78 -0.38", "H -0.08 0.11 1.08", "H -0.99 0.15 -0.43", "H -0.04 -3.32 -0.05", "H -1.29 -2.29 -0.22"]}, "run_times": ["a molecule's ground state and core hole in PySCF, in r²SCAN, 3 runs (13 atoms): 103 to 134 s each on 16 vCPUs (AMD EPYC, Intel Xeon).", "a molecule's ground state and core hole in PySCF, in CCSD(T), 3 runs (13 atoms): 198 to 220 s each on 16 vCPUs (Intel Xeon)."]}